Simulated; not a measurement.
{"formula": "ZrCoBi", "space_group": "F-43m", "property": "spin–orbit splittings at the band edges", "method": {"name": "r²SCAN with spin–orbit coupling", "program": "dft", "known_error": "In our tests on 11 semiconductors with no atom heavier than tellurium, r²SCAN's split-off energies were typically 5% under the measured ones (in Carrier and Wei, arXiv:cond-mat/0403409), while its gaps are usually too narrow, and its spin splittings have had only one test against measurement (Sakano et al., arXiv:1205.3005)."}, "notes": ["The bands, and so the gap, were made self-consistent with spin–orbit coupling, with no atom moved.", "Coordinates of k are in the reciprocal axes of the conventional cell."], "caution": "The crystal's structure or ground state is in some doubt; see the notes after the results.", "values": {"r²SCAN_gap_without_the_coupling_eV": 1.14, "r²SCAN_gap_with_the_coupling_eV": 1.1, "valence_top_at": "near k = (0.49, 0.49, 0.49)", "conduction_bottom_at": "near k = (1, 0.04, 0)", "valence_spin_splitting_meV": 0, "valence_spin_splitting_coefficient_α_eV_Å": "under 0.05", "conduction_spin_splitting_meV": 25, "conduction_spin_splitting_coefficient_α_eV_Å": 0.29}, "structure": {"cell": {"a": 6.184}, "sites": [["Zr", "4a", 0, 0, 0], ["Co", "4c", 0.25, 0.25, 0.25], ["Bi", "4b", 0.5, 0.5, 0.5]], "relaxed_in": "r²SCAN", "starting_structure": "a calculated one from the Materials Project"}, "ground_state": {"method": "r²SCAN", "program": "dft", "energy_above_hull_meV_per_atom": 0, "magnetic_order": "none"}, "notes_on_the_results": {"notes": ["Without the coupling, neither edge is a threefold level that lies clear of the other bands, so no split-off energy is given.", "Spins at the valence edge: the band's two branches lie within 1 meV of each other. Near L they have no splitting that is linear in k, or one with a coefficient under 0.05 eV Å.", "Spins at the conduction edge: the band's two branches lie 25 meV apart. The edge lies 0.042 Å⁻¹ from X, where time reversal makes them meet, and 6.5 meV lower than the band there. Near X they part by 2αk, with a linear coefficient α of 0.29 eV Å across [1 0 0] and next to nothing along it. The spins turn the opposite way to k as k goes round the point, in Dresselhaus's pattern. Their component along any one axis makes up at most 50% of their squared length, with each direction of k weighted by its splitting squared. The points that are equivalent to it, or nearly, have other axes, and over them all the share is 33%.", "The remaining notes are on the crystal's structure and ground state.", "Spin–orbit coupling narrows the gap in r²SCAN little, if at all. In our tests on such compounds of Pb, Bi or Po, that gap was typically 20 to 30% narrower than HSE06's, which may itself be too wide."]}, "run_times": {"this_property": ["r²SCAN+SOC single point with band energies (3 atoms, 6×6×6 k-mesh, with a search for the band edges): 16 s on 4 vCPUs (AMD EPYC)."]}}